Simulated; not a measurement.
{"formula": "Ag2HgSiS4", "space_group": "I-42m", "property": "point defect", "of": {"defect": "Ag vacancy"}, "method": {"name": "HSE06 supercell at one k-point, with the atoms held where r²SCAN left them after a search in PBEsol, and corrected for its size", "program": "VASP 6.6.1, with our DFT code for the band gap and the permittivities, and pydefect 0.10.1 for the correction"}, "notes": ["Charges from +3 to −1 were calculated, in a supercell of 48 atoms whose images lie 10.5 Å apart. There, at one mean-value k-point, away from Γ, VASP relaxed 13 defect structures with PBEsol, and then, with r²SCAN, the best at each charge that the defect held. A relaxation stops, often at its first step in the second functional, once it is predicted to gain under 4 meV more in the first or 8 meV in the second, and that gain is counted. One that runs out of steps may have up to 50 meV left. The size correction (after Kumagai and Oba) uses a static permittivity of 9.4 to 15.1 by axis.", "VASP then ran HSE06 on three of the defect's structures and on the perfect cell, with the atoms held. Those are the states that were stable in r²SCAN or might become so, and the hybrid hasn't tested any other charge. The valence-band top is the perfect cell's highest level, moved by r²SCAN's step from its k-point to the true top, and the gap of 1.5 eV is HSE06's by our DFT code. These values leave out spin–orbit coupling, which hardly changes the ground state's gap.", "Only the nearest neighbours are listed, so longer bonds may be left out.", "The remaining notes are on the crystal's structure and ground state.", "r²SCAN puts Cu's and Ag's filled d levels too high, so such a compound's gap is typically 0.6 to 1.1 eV too narrow, and can close."], "caution": "Some of these results are doubtful; see the notes after them.", "structure": {"cell": {"a": 5.567, "c": 11.573}, "sites": [["Ag", "4d", 0, 0.5, 0.25], ["Hg", "2a", 0, 0, 0], ["Si", "2b", 0, 0, 0.5], ["S", "8i", 0.2155, 0.2155, 0.3873]], "relaxed_in": "r²SCAN", "starting_structure": "a calculated one, made by putting other elements into a structure from the Materials Project or the Crystallography Open Database and relaxing it with the learned potential PET-OMat"}, "values": {"host_band_gap_eV": 1.53, "stable_charges": [1, 0, -1], "transition_levels": [{"charges": "+1/0", "above_valence_band_eV": 0.08, "below_conduction_band_eV": 1.45}, {"charges": "0/-1", "above_valence_band_eV": 0.09, "below_conduction_band_eV": 1.44, "kind": "shallow acceptor"}]}, "ground_state": {"method": "r²SCAN", "program": "our DFT code", "energy_above_hull_meV_per_atom": 10, "magnetic_order": "none"}, "notes_on_the_results": {"notes": ["As the Fermi level rises through the gap, the defect's charge goes from +1 to 0, then −1. (+1/0) lies 0.08 eV above the valence-band top and 1.45 eV below the conduction-band bottom. (0/−1) is shallow: no deeper state of its hole was found, and a hydrogen-like model with a calculated band mass of 1.1 free-electron masses binds it by roughly 0.093 eV.", "Counting from the valence-band top, the study from r²SCAN's energies, in the same gap, has (0/−1) shallow, about 0.093 eV from the valence-band top by a hydrogen-like model.", "At a charge of −1, its 4 nearest S (at first 2.54 Å away) move about 0.15 Å inwards. At a charge of +1, one S atom nearby moves 1.0 Å, and then has 1 S at 2.10 Å and 1 Si at 2.27 Å, while one other S atom moves 1.0 Å.", "In HSE06 some of the charge is in a band at a charge of 0, so that state is left out.", "These further numbers aren't settled. A state at a charge of 0 isn't counted, since some of the charge is in a band. If it is counted, then by HSE06's own states, at +1, 0 and −1, the metastable (0/−1) lies 0.01 eV above the valence-band top. The energy of so spread a hole depends on the cell. At its one k-point, the perfect crystal's highest filled level lies 0.21 eV below the valence-band top, and the hole gains up to 0.12 eV by exchange with itself.", "A shallow level's depth isn't the hybrid's own, since the model takes its mass and permittivity from the study in r²SCAN. The level (+1/0) lies so near the valence-band top that the charge +1 may not be stable.", "The remaining notes are on the crystal's structure and ground state.", "The crystal lies 10 meV per atom above another structure of this formula, one built by analogy with a form of Cu₂HgSiS₄, in space group Pmn2_1."], "on_the_method": {"known_error": "This sort of defect wasn't checked systematically, but donors' levels deeper than 0.1 eV were 0.3 eV from measured ones on average, and anion vacancies' 0.5 eV."}}, "run_times": {"this_property": ["Our DFT code, HSE06 single point with band energies (8 atoms, 75 k-points, bands at 3 k-points): 37 s on 16 vCPUs (AMD EPYC).", "Our DFT code, r²SCAN single point with band energies (8 atoms, 147 k-points, bands at 4 k-points): 7 s on 4 vCPUs (AMD EPYC).", "Our DFT code, r²SCAN DFPT Γ-point phonons, permittivity and Born charges with their ground state (8 atoms, 147 k-points, 8×8×8 k-mesh for the density and further k-points of its own for the field's response): 43 s on 16 vCPUs (AMD EPYC).", "Our DFT code, r²SCAN DFPT Γ-point phonons with their ground state (8 atoms, 600 k-points): 47 s on 16 vCPUs (AMD EPYC).", "pydefect, finite-size charge corrections, 14 runs: 2 to 4 s each on 4 vCPUs (AMD EPYC), summing to 42 s.", "Its runs, timed or not, include those on the perfect crystal, and the semilocal search for the defect's structures."]}}